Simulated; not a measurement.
{"formula": "La3Sn7", "space_group": "Cmmm", "property": "shifts of the vibrations at Γ with pressure", "method": {"name": "harmonic modes at Γ, from force constants by perturbation theory in r²SCAN, in cells with 2% less and more volume, with the shape and atoms relaxed", "program": "The DFT code, with our own scripts for the modes and their slopes", "known_error": "In our only test on a metal, Sb, the slope was nearly twice the measured one, while in 14 insulators without moments, half of 62 measured slopes, all under 10 cm⁻¹ per GPa, were met within 0.4."}, "notes": ["A Grüneisen parameter is −d ln ν/d ln V, and a slope is that times the frequency over the bulk modulus, both at zero pressure and 0 K.", "Under 50 cm⁻¹ neither a Grüneisen parameter nor a slope counts as a value, since a small error in the forces can change them much.", "In our tests, two codes' Grüneisen parameters differed by up to 0.15 for lines above 170 cm⁻¹, and mostly by up to 0.4 for those from 90 to 150, and none under 90 was compared. For a line near 90 cm⁻¹ that pressure softens fast, they were −5.9 and −4.4.", "In our tests on 20 non-magnetic metals in r²SCAN, 1.5 times the k-points along each axis changed the highest line's Grüneisen parameter by 3% or less in 18, and by 10 and 14% in the other two.", "The k-points can move a metal's low modes far: in our tests a denser mesh raised one by half in one metal, and made a large imaginary one real in another.", "The values leave out spin–orbit coupling."], "caution": "Some of these results are doubtful; see the notes after them.", "structure": {"cell": {"a": 4.582, "b": 26.847, "c": 4.692}, "sites": [["La", "2a", 0, 0, 0], ["La", "4i", 0, 0.183, 0], ["Sn", "2c", 0.5, 0, 0.5], ["Sn", "4i", 0, 0.4072, 0], ["Sn", "4j", 0, 0.0939, 0.5], ["Sn", "4j", 0, 0.2858, 0.5]], "relaxed_in": "r²SCAN", "starting_structure": "a measured one from the Crystallography Open Database"}, "values": {"highest_mode_slope_cm-1_per_GPa": 3.9, "highest_mode_gruneisen_parameter": 1.4, "least_gruneisen_parameter_of_modes_from_50_cm-1": 0.3, "modes": [{"frequency_cm-1": 37, "symmetry": "B1u", "allowed_in": "infrared", "gruneisen_parameter": null, "slope_cm-1_per_GPa": null, "kinetic_energy_and_motion": "Sn 85%"}, {"frequency_cm-1": 42, "symmetry": "B1u", "allowed_in": "infrared", "gruneisen_parameter": null, "slope_cm-1_per_GPa": null, "kinetic_energy_and_motion": "Sn 57%, La 43%"}, {"frequency_cm-1": 42, "symmetry": "B3g", "allowed_in": "Raman", "gruneisen_parameter": null, "slope_cm-1_per_GPa": null, "kinetic_energy_and_motion": "Sn 97%"}, {"frequency_cm-1": 43, "symmetry": "B3u", "allowed_in": "infrared", "gruneisen_parameter": null, "slope_cm-1_per_GPa": null, "kinetic_energy_and_motion": "Sn 70%, La 30%"}, {"frequency_cm-1": 44, "symmetry": "B1g", "allowed_in": "Raman", "gruneisen_parameter": null, "slope_cm-1_per_GPa": null, "kinetic_energy_and_motion": "Sn 98%"}, {"frequency_cm-1": 49, "symmetry": "B3u", "allowed_in": "infrared", "gruneisen_parameter": null, "slope_cm-1_per_GPa": null, "kinetic_energy_and_motion": "Sn 74%, La 26%"}, {"frequency_cm-1": 49, "symmetry": "B2u", "allowed_in": "infrared", "gruneisen_parameter": null, "slope_cm-1_per_GPa": null, "kinetic_energy_and_motion": "Sn 84%, La 16%"}, {"frequency_cm-1": 58, "symmetry": "B2u", "allowed_in": "infrared", "gruneisen_parameter": 1.7, "slope_cm-1_per_GPa": 1.9, "kinetic_energy_and_motion": "Sn 83%, La 17%"}, {"frequency_cm-1": 61, "symmetry": "B3g", "allowed_in": "Raman", "gruneisen_parameter": 2.2, "slope_cm-1_per_GPa": 2.5, "kinetic_energy_and_motion": "Sn 63%, La 37%"}, {"frequency_cm-1": 70, "symmetry": "B1g", "allowed_in": "Raman", "gruneisen_parameter": 2.0, "slope_cm-1_per_GPa": 2.6, "kinetic_energy_and_motion": "Sn 52%, La 48%"}, {"frequency_cm-1": 73, "symmetry": "Ag", "allowed_in": "Raman", "gruneisen_parameter": 1.7, "slope_cm-1_per_GPa": 2.4, "kinetic_energy_and_motion": "Sn 57%, La 43%"}, {"frequency_cm-1": 90, "symmetry": "Ag", "allowed_in": "Raman", "gruneisen_parameter": 1.9, "slope_cm-1_per_GPa": 3.3, "kinetic_energy_and_motion": "Sn 99%"}, {"frequency_cm-1": 93, "symmetry": "B2u", "allowed_in": "infrared", "gruneisen_parameter": 2.2, "slope_cm-1_per_GPa": 3.9, "kinetic_energy_and_motion": "La 78%, Sn 22%"}, {"frequency_cm-1": 96, "symmetry": "B3u", "allowed_in": "infrared", "gruneisen_parameter": 2.2, "slope_cm-1_per_GPa": 4.0, "kinetic_energy_and_motion": "Sn 93%"}, {"frequency_cm-1": 96, "symmetry": "B3g", "allowed_in": "Raman", "gruneisen_parameter": 2.6, "slope_cm-1_per_GPa": 4.6, "kinetic_energy_and_motion": "Sn 100%"}, {"frequency_cm-1": 98, "symmetry": "B2u", "allowed_in": "infrared", "gruneisen_parameter": 1.6, "slope_cm-1_per_GPa": 2.9, "kinetic_energy_and_motion": "Sn 94%"}, {"frequency_cm-1": 98, "symmetry": "B1u", "allowed_in": "infrared", "gruneisen_parameter": 2.5, "slope_cm-1_per_GPa": 4.5, "kinetic_energy_and_motion": "Sn 98%"}, {"frequency_cm-1": 110, "symmetry": "B1g", "allowed_in": "Raman", "gruneisen_parameter": 1.8, "slope_cm-1_per_GPa": 3.7, "kinetic_energy_and_motion": "Sn 74%, La 26%"}, {"frequency_cm-1": 116, "symmetry": "Ag", "allowed_in": "Raman", "gruneisen_parameter": 0.3, "slope_cm-1_per_GPa": 0.7, "kinetic_energy_and_motion": "Sn 96%"}, {"frequency_cm-1": 124, "symmetry": "B3u", "allowed_in": "infrared", "gruneisen_parameter": 2.0, "slope_cm-1_per_GPa": 4.7, "kinetic_energy_and_motion": "La 50%, Sn 50%"}, {"frequency_cm-1": 124, "symmetry": "B3g", "allowed_in": "Raman", "gruneisen_parameter": 2.4, "slope_cm-1_per_GPa": 5.6, "kinetic_energy_and_motion": "La 59%, Sn 41%"}, {"frequency_cm-1": 131, "symmetry": "Ag", "allowed_in": "Raman", "gruneisen_parameter": 1.8, "slope_cm-1_per_GPa": 4.4, "kinetic_energy_and_motion": "La 52%, Sn 48%"}, {"frequency_cm-1": 138, "symmetry": "B1u", "allowed_in": "infrared", "gruneisen_parameter": 2.0, "slope_cm-1_per_GPa": 5.3, "kinetic_energy_and_motion": "La 55%, Sn 45%"}, {"frequency_cm-1": 139, "symmetry": "B2u", "allowed_in": "infrared", "gruneisen_parameter": 1.6, "slope_cm-1_per_GPa": 4.2, "kinetic_energy_and_motion": "La 50%, Sn 50%"}, {"frequency_cm-1": 149, "symmetry": "B1g", "allowed_in": "Raman", "gruneisen_parameter": 1.0, "slope_cm-1_per_GPa": 2.9, "kinetic_energy_and_motion": "Sn 77%, La 23%"}, {"frequency_cm-1": 150, "symmetry": "B1u", "allowed_in": "infrared", "gruneisen_parameter": 1.3, "slope_cm-1_per_GPa": 3.7, "kinetic_energy_and_motion": "La 52%, Sn 48%"}, {"frequency_cm-1": 150, "symmetry": "B3u", "allowed_in": "infrared", "gruneisen_parameter": 1.4, "slope_cm-1_per_GPa": 3.9, "kinetic_energy_and_motion": "La 54%, Sn 46%"}], "bulk_modulus_GPa": 53, "percent_change_of_axes_for_1_percent_of_volume": {"a": 0.22, "b": 0.6, "c": 0.18}}, "ground_state": {"method": "r²SCAN", "program": "dft", "energy_above_hull_meV_per_atom": 1, "magnetic_order": "none"}, "notes_on_the_results": {"notes": ["If it's really a metal, free electrons largely hide the infrared lines.", "In its harmonic spectrum, by frozen waves, a mode at Γ or on the zone's boundary is too soft, beside the calculation's noise, to be sure of its frequency or that it's real."]}, "run_times": {"this_property": ["r²SCAN relaxation in a fixed cell, 8 runs (10 atoms, 432 k-points): from 17 s (2 steps) to 27 s (3 steps) on 16 vCPUs (AMD EPYC), summing to 3.0 min.", "r²SCAN DFPT Γ-point phonons with their ground state, 3 runs (10 atoms, 432 k-points): 28 to 38 min each on 16 vCPUs (AMD EPYC), summing to 96 min.", "Together these used 26 vCPU-hours."]}}